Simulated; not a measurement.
{"subject": "A step of wet etching: the Si–O bond of Si(OSiH₃)₂(SiH₃)–OSiH₃, attacked in water by water, helped by H₃PO₄, with 3 further water molecules", "context": "The cluster is a free molecule that stands for one site of silicon's native oxide, with no lattice to hold it. The etchant is met in hot phosphoric acid. Clusters and etchants are crossed systematically, so this needn't be a workable etch, and one step's rate isn't a film's etch rate.", "cluster_smiles": "[SiH3]O[Si:1]([SiH3])(O[SiH3])[O:2][SiH3]", "etchant_smiles": "[OH2:3].OP(O)(O)=O", "numbered_atoms": "1 is the centre, 2 leaves it, and 3 or an atom like it attacks. Protons on N, O, S and halogens are free to move, so the names are of the starting forms.", "total_charge": 0, "method": {"search": "A learned potential (OrbMol-v2), with a correction for the solvent that we fitted to DFT, searched at random for the complexes, intermediates and saddles, with protons passing directly or by way of the other molecules. It kept only paths on which the named etchant breaks the named bond, though a water may bind the centre too, and which leave the cluster's other bonds whole. So an attack by another of the molecules, on another bond or on a capping group may be faster. Most of that search ran on a quicker network that we taught to copy the potential, which then refined the lowest. All structures are closed shells, so no path by way of radicals, or of the solid's own electrons and holes, was searched.", "structures_and_vibrations": "B3LYP-D4 in PySCF, in a C-PCM continuum of water with SMD's radii (but at least 2 Å for metals), then converged the lowest candidates, followed each saddle downhill to both its ends by relaxations in short steps, and gave the vibrations, by differences of its forces. Its basis is def2-SVP on H to F, and def2-TZVP on heavier atoms without the main groups' f functions, with diffuse functions on N, chalcogens and halogens. Every structure, vibration and energy here is from DFT or beyond. ", "energies": "Final energies are single points by PySCF, in the def2-TZVPD basis with density fitting, in SMD's continuum of water at 25 °C, with SMD18's radii for Br and I and at least 2 Å for each metal. Elements past Kr have def2's scalar-relativistic core potentials, and there is no other relativity, no spin–orbit coupling and no counterpoise correction. The second continuum is C-PCM, with 1.2 times the van der Waals radii (1.32 Å for H, and at least 2.4 Å for metals) and no surface tensions. The values in a vacuum are on the same structures. There most ions with two or more negative charges don't bind their last electrons, which only the basis holds in. CCSD(T) is a composite estimate of its basis limit in a vacuum, with ωB97M-V's solvation energy added: Hartree–Fock in quadruple zeta, MP2's correlation extrapolated from triple and quadruple zeta (both by PySCF), and Psi4's DLPNO-CCSD(T) less its local MP2 in triple zeta, with its normal cut-offs, but for a tight one on pairs and looser ones on triples. The bases are jun-cc-pV(n+d)Z for H, B to F and Al to Cl, cc-pwCVnZ for the d block, and aug-cc-pwCVnZ less its highest diffuse shell for the heavier p block, with core potentials from Cu on. The d block's outer cores and the heavier p block's d shells are correlated, and other cores are frozen. On 14 small reactions of ours, the local approximation was 0.014 eV (0.6% of their mean size) from canonical CCSD(T) on average, and at most 0.04 eV (3%), and bound every complex a little too weakly.", "charges_and_bond_orders": "Charges, Wiberg's bond orders (both in intrinsic atomic orbitals) and frontier levels are ωB97M-V's in SMD. Atoms are numbered by their lines in that point's own structure, and angles are in degrees.", "free_energies": "A free energy adds to each method's energy the zero-point and thermal terms of a rigid rotor and harmonic oscillator, with Grimme's free-rotor entropy for soft modes, at 1 mol/L. Each state is the lowest arrangement that was found for it, with no symmetry number or entropy of conformers, so values are for one bond. Changes of conformer and of hydrogen bonds, the moves of protons away from an intermediate's centre or within the reactants' and products' complexes, and a metal's uptake of water are all taken to be fast.", "barriers_and_rates": "The barrier is the largest rise in free energy along the path, from the separate reactants, their complex, or any intermediate that is reached before that rise's top. B3LYP-D4, with estimated thermal terms, judges which minima off the path are so reached. But where such a minimum seemed deep enough to raise the barrier, and its way in lay within about 30 kJ/mol of that top, ωB97M-V at 25 °C settles it for all methods. Every method's barrier is along the path that is lowest by ωB97M-V, which needn't be its own lowest. Rates are Eyring's, with no tunnelling or recrossing. The continuum is that of pure water at 25 °C at every temperature, which is a rough stand-in for a hot or concentrated bath, and its own entropy is counted in the energy. Bringing molecules together costs a gas's entropy here, so a barrier from the separate reactants probably grows too fast with temperature, by roughly 15 kJ/mol in 100 K, and these rates give no reliable activation energy."}, "known_errors": "These calculations missed their check against measurements, in every method. On 31 measured rates of molecules in water, ωB97M-V's barriers are 13 kJ/mol (17%) off on average, which is over a hundredfold in rate. It orders 49 of 53 clearly different pairs of molecules' rates rightly, but its differences are about as far off as the measured ones are large. Against 19 etch rates of Si, Ge and their compounds, each taken as one site's barrier, it's 27 kJ/mol (30%) off, and orders only 16 of 21 clear pairs rightly, so it doesn't predict selectivities. Its 22 activation energies are 30 kJ/mol (51%) too low on average. No molecule tested an oxidation, fluoride's attack on Si, or any bond of Si or Ge but Si–O, and nothing tested HfO₂, ZrO₂, a low-k film or any III–V compound but AlN. For Si–O bonds, ωB97M-V's barriers are 13 kJ/mol (19%) too high on average for four methylsiloxanes with H₃O⁺ and OH⁻, but 30 (30%) too low against six etch rates of silica. Water's own path also runs in such a bath, so a barrier above water's doesn't mean that this etchant slows the step. In our own tests, three new searches in place of the one, with an earlier and less thorough way of following them up, moved 102 barriers by 4 kJ/mol (6%) on average, 13 of them by over 10, and by at most 26. Converging and vibrating the structures again in a triple-zeta basis on every atom moved 21 smaller cases' barriers by 1.2 kJ/mol (1.4%) on average, and by at most 4. The forces leave out the grid's response. Adding it, on a finer grid, moved 34 structures' free energies by 0.3 kJ/mol on average (0.4% of a typical barrier), and by at most 3.", "separate_reactants": {"about": "The zero of every level is the cluster alone at 1 mol/L, and the etchant together with its waters at 1 mol/L, each in the continuum.", "cluster": {"centre": "Si3", "centre's_charge": 1.52, "centre's_neighbours": [{"atoms": "Si3–O7", "group": "O(Si), which leaves", "length_ang": 1.635, "bond_order": 0.73, "charge": -1.01, "hydrogen_bonds_accepted": 0}, {"atoms": "Si3–O2", "group": "O(Si)", "length_ang": 1.635, "bond_order": 0.73, "charge": -1.01, "hydrogen_bonds_accepted": 0, "angle_from_the_leaving_atom": 109}, {"atoms": "Si3–Si4", "group": "SiH₃", "length_ang": 2.328, "bond_order": 0.92, "charge": 0.35, "angle_from_the_leaving_atom": 110}, {"atoms": "Si3–O5", "group": "O(Si)", "length_ang": 1.635, "bond_order": 0.73, "charge": -1.01, "hydrogen_bonds_accepted": 0, "angle_from_the_leaving_atom": 109}], "highest_filled_eV": -10.285, "lowest_empty_eV": 0.799, "imaginary_modes_counted_as_real_per_cm": ["11i"]}, "etchant_with_its_waters": {"molecules": "H₃PO₄ + 4 H₂O", "highest_filled_eV": -11.133}}, "mechanism": "direct: no adduct of the new group was found to lie on the path", "lowest_path_found": [{"point": "the reactants' complex", "molecules": "Si₅H₁₂O₃ + H₃PO₄ + 4 H₂O", "free_energy_at_25_C_kJ_per_mol": {"ωB97M-V": 34.8, "PBE0-D3(BJ)": 31.4, "r²SCAN-D4": 31.3, "LC-ωPBE-D3(BJ)": 31.5, "ωB97M-V in C-PCM": 38.8}, "energy_without_thermal_terms_by_ωB97M-V_kJ_per_mol": -33.1, "centre": "Si3", "centre's_charge": 1.51, "centre's_neighbours": [{"atoms": "Si3–O7", "group": "O(Si), which leaves", "length_ang": 1.644, "bond_order": 0.71, "charge": -1.0, "hydrogen_bonds_accepted": 1}, {"atoms": "Si3–O2", "group": "O(Si)", "length_ang": 1.616, "bond_order": 0.76, "charge": -1.0, "hydrogen_bonds_accepted": 0, "angle_from_the_leaving_atom": 108}, {"atoms": "Si3–Si4", "group": "SiH₃", "length_ang": 2.334, "bond_order": 0.91, "charge": 0.33, "angle_from_the_leaving_atom": 110}, {"atoms": "Si3–O5", "group": "O(Si)", "length_ang": 1.653, "bond_order": 0.7, "charge": -0.99, "hydrogen_bonds_accepted": 1, "angle_from_the_leaving_atom": 107}]}, {"point": "saddle 1", "what": "Between the two ends of its descents, Si3–O16 forms, Si3–O7 breaks, H37 moves from O16 to O14, H39 moves from O9 to O17 and H40 moves from O17 to O7.", "unstable_mode_per_cm": "296i", "that_mode_mostly_changes": ["O17–H40", "O7–H40"], "free_energy_at_25_C_kJ_per_mol": {"ωB97M-V": 96.8, "PBE0-D3(BJ)": 95.9, "r²SCAN-D4": 91.2, "LC-ωPBE-D3(BJ)": 90.3, "ωB97M-V in C-PCM": 103.9}, "energy_without_thermal_terms_by_ωB97M-V_kJ_per_mol": 27.5, "centre": "Si3", "centre's_charge": 1.47, "centre's_neighbours": [{"atoms": "Si3–O7", "group": "OH(Si), which leaves", "length_ang": 1.882, "bond_order": 0.41, "charge": -0.88, "hydrogen_bonds_accepted": 0}, {"atoms": "Si3–O2", "group": "O(Si)", "length_ang": 1.648, "bond_order": 0.7, "charge": -1.0, "hydrogen_bonds_accepted": 0, "angle_from_the_leaving_atom": 88}, {"atoms": "Si3–Si4", "group": "SiH₃", "length_ang": 2.334, "bond_order": 0.91, "charge": 0.35, "angle_from_the_leaving_atom": 89}, {"atoms": "Si3–O5", "group": "O(Si)", "length_ang": 1.633, "bond_order": 0.73, "charge": -1.0, "hydrogen_bonds_accepted": 0, "angle_from_the_leaving_atom": 93}, {"atoms": "Si3–O16", "group": "OH₂", "length_ang": 1.959, "bond_order": 0.37, "charge": -0.71, "hydrogen_bonds_accepted": 0, "angle_from_the_leaving_atom": 177}], "other_changing_bonds": [{"atoms": "O7–H40", "length_ang": 1.14, "bond_order": 0.48}, {"atoms": "O9–H39", "length_ang": 1.555, "bond_order": 0.18}, {"atoms": "O14–H37", "length_ang": 1.473, "bond_order": 0.21}, {"atoms": "O16–H37", "length_ang": 1.042, "bond_order": 0.61}, {"atoms": "O17–H39", "length_ang": 1.022, "bond_order": 0.66}, {"atoms": "O17–H40", "length_ang": 1.287, "bond_order": 0.35}]}, {"point": "the products' complex", "molecules": "Si₄H₁₀O₃ + H₃PO₄ + SiH₄O + 3 H₂O", "free_energy_at_25_C_kJ_per_mol": {"ωB97M-V": 36.4, "PBE0-D3(BJ)": 31.2, "r²SCAN-D4": 30.0, "LC-ωPBE-D3(BJ)": 33.7, "ωB97M-V in C-PCM": 41.5}, "energy_without_thermal_terms_by_ωB97M-V_kJ_per_mol": -36.1, "centre": "Si3", "centre's_charge": 1.53, "centre's_neighbours": [{"atoms": "Si3–O7", "group": "OH(Si), which leaves", "length_ang": 3.745, "bond_order": 0, "charge": -0.9, "hydrogen_bonds_accepted": 1}, {"atoms": "Si3–O2", "group": "O(Si)", "length_ang": 1.625, "bond_order": 0.74, "charge": -1.01, "hydrogen_bonds_accepted": 0}, {"atoms": "Si3–Si4", "group": "SiH₃", "length_ang": 2.333, "bond_order": 0.91, "charge": 0.33}, {"atoms": "Si3–O5", "group": "O(Si)", "length_ang": 1.626, "bond_order": 0.74, "charge": -1.01, "hydrogen_bonds_accepted": 0}, {"atoms": "Si3–O16", "group": "OH", "length_ang": 1.656, "bond_order": 0.71, "charge": -0.88, "hydrogen_bonds_accepted": 1}]}], "barrier": {"at_25_C_kJ_per_mol": {"ωB97M-V": 96.8, "PBE0-D3(BJ)": 95.9, "r²SCAN-D4": 91.2, "LC-ωPBE-D3(BJ)": 90.3, "ωB97M-V in C-PCM": 103.9}, "range_over_the_methods_kJ_per_mol": 13.6, "that_range_as_percent_of_ωB97M-V's_barrier": 14, "by_ωB97M-V_it_runs": "from the separate reactants to saddle 1", "its_parts_by_ωB97M-V_kJ_per_mol": {"energy_in_a_vacuum": 32.8, "the_continuum": -5.3, "zero_point_energy": 2.6, "thermal_enthalpy": -4.1, "minus_T_times_entropy": 70.8}, "the_same_rise_by_the_structures'_B3LYP-D4_kJ_per_mol": 93.7}, "rates": [{"celsius": 25, "barrier_by_ωB97M-V_kJ_per_mol": 96.8, "log10_of_the_rate_per_second_with_1_mol_per_L_of_etchant": {"ωB97M-V": -4.2, "PBE0-D3(BJ)": -4.0, "r²SCAN-D4": -3.2, "LC-ωPBE-D3(BJ)": -3.0, "ωB97M-V in C-PCM": -5.4}, "log10_of_the_dilute_rate_constant_from_the_separate_reactants_by_ωB97M-V_L_per_mol_s": -4.2}, {"celsius": 80, "barrier_by_ωB97M-V_kJ_per_mol": 109.5, "log10_of_the_rate_per_second_with_1_mol_per_L_of_etchant": {"ωB97M-V": -3.3, "PBE0-D3(BJ)": -3.2, "r²SCAN-D4": -2.5, "LC-ωPBE-D3(BJ)": -2.4, "ωB97M-V in C-PCM": -4.4}}, {"celsius": 160, "barrier_by_ωB97M-V_kJ_per_mol": 127.8, "log10_of_the_rate_per_second_with_1_mol_per_L_of_etchant": {"ωB97M-V": -2.5, "PBE0-D3(BJ)": -2.3, "r²SCAN-D4": -1.8, "LC-ωPBE-D3(BJ)": -1.7, "ωB97M-V in C-PCM": -3.3}}], "another_path": {"mechanism": "associative: the centre takes a new group, and the bond breaks afterwards", "points": ["the reactants' complex", {"point": "saddle 2", "what": "Between the two ends of its descents, Si3–O16 forms, H30 moves from O13 to O9, H39 moves from O9 to O17 and H40 moves from O17 to O7.", "unstable_mode_per_cm": "552i", "that_mode_mostly_changes": ["O17–H40", "O7–H40"], "free_energy_at_25_C_kJ_per_mol": {"ωB97M-V": 93.0, "PBE0-D3(BJ)": 92.0, "r²SCAN-D4": 87.4, "LC-ωPBE-D3(BJ)": 85.1, "ωB97M-V in C-PCM": 102.3}, "energy_without_thermal_terms_by_ωB97M-V_kJ_per_mol": 27.6, "note": "By ωB97M-V, with the thermal terms, it lies under a neighbouring minimum, and so is no barrier from that side.", "centre": "Si3", "centre's_charge": 1.47, "centre's_neighbours": [{"atoms": "Si3–O7", "group": "OH(Si), which leaves", "length_ang": 1.876, "bond_order": 0.42, "charge": -0.9, "hydrogen_bonds_accepted": 0}, {"atoms": "Si3–O2", "group": "O(Si)", "length_ang": 1.655, "bond_order": 0.69, "charge": -1.0, "hydrogen_bonds_accepted": 0, "angle_from_the_leaving_atom": 88}, {"atoms": "Si3–Si4", "group": "SiH₃", "length_ang": 2.339, "bond_order": 0.91, "charge": 0.33, "angle_from_the_leaving_atom": 89}, {"atoms": "Si3–O5", "group": "O(Si)", "length_ang": 1.639, "bond_order": 0.72, "charge": -1.0, "hydrogen_bonds_accepted": 0, "angle_from_the_leaving_atom": 93}, {"atoms": "Si3–O16", "group": "OH₂", "length_ang": 1.918, "bond_order": 0.39, "charge": -0.72, "hydrogen_bonds_accepted": 0, "angle_from_the_leaving_atom": 177}], "other_changing_bonds": [{"atoms": "O7–H40", "length_ang": 1.196, "bond_order": 0.42}, {"atoms": "O9–H39", "length_ang": 1.548, "bond_order": 0.18}, {"atoms": "O17–H39", "length_ang": 1.025, "bond_order": 0.66}, {"atoms": "O17–H40", "length_ang": 1.219, "bond_order": 0.41}]}, {"point": "intermediate 1", "what": "an adduct", "molecules": "Si₅H₁₅O₄⁺ + H₂PO₄⁻ + 3 H₂O", "free_energy_at_25_C_kJ_per_mol": {"ωB97M-V": 96.7, "PBE0-D3(BJ)": 97.6, "r²SCAN-D4": 94.0, "LC-ωPBE-D3(BJ)": 91.3, "ωB97M-V in C-PCM": 102.3}, "energy_without_thermal_terms_by_ωB97M-V_kJ_per_mol": 25.4, "centre": "Si3", "centre's_charge": 1.47, "centre's_neighbours": [{"atoms": "Si3–O7", "group": "OH(Si), which leaves", "length_ang": 1.95, "bond_order": 0.36, "charge": -0.85, "hydrogen_bonds_accepted": 0}, {"atoms": "Si3–O2", "group": "O(Si)", "length_ang": 1.646, "bond_order": 0.7, "charge": -1.0, "hydrogen_bonds_accepted": 0, "angle_from_the_leaving_atom": 86}, {"atoms": "Si3–Si4", "group": "SiH₃", "length_ang": 2.333, "bond_order": 0.91, "charge": 0.35, "angle_from_the_leaving_atom": 88}, {"atoms": "Si3–O5", "group": "O(Si)", "length_ang": 1.63, "bond_order": 0.73, "charge": -1.0, "hydrogen_bonds_accepted": 0, "angle_from_the_leaving_atom": 91}, {"atoms": "Si3–O16", "group": "OH₂", "length_ang": 1.901, "bond_order": 0.41, "charge": -0.72, "hydrogen_bonds_accepted": 0, "angle_from_the_leaving_atom": 176}]}, {"point": "saddle 3", "what": "Between the two ends of its descents, Si3–O7 breaks and H39 moves from O17 to O14.", "unstable_mode_per_cm": "83i", "that_mode_mostly_changes": ["Si3–O7"], "free_energy_at_25_C_kJ_per_mol": {"ωB97M-V": 97.9, "PBE0-D3(BJ)": 99.6, "r²SCAN-D4": 97.3, "LC-ωPBE-D3(BJ)": 94.1, "ωB97M-V in C-PCM": 103.8}, "energy_without_thermal_terms_by_ωB97M-V_kJ_per_mol": 27.2, "centre": "Si3", "centre's_charge": 1.47, "centre's_neighbours": [{"atoms": "Si3–O7", "group": "OH(Si), which leaves", "length_ang": 2.242, "bond_order": 0.21, "charge": -0.87, "hydrogen_bonds_accepted": 0}, {"atoms": "Si3–O2", "group": "O(Si)", "length_ang": 1.625, "bond_order": 0.75, "charge": -1.0, "hydrogen_bonds_accepted": 0, "angle_from_the_leaving_atom": 85}, {"atoms": "Si3–Si4", "group": "SiH₃", "length_ang": 2.327, "bond_order": 0.92, "charge": 0.36, "angle_from_the_leaving_atom": 79}, {"atoms": "Si3–O5", "group": "O(Si)", "length_ang": 1.633, "bond_order": 0.72, "charge": -1.0, "hydrogen_bonds_accepted": 0, "angle_from_the_leaving_atom": 84}, {"atoms": "Si3–O17", "group": "OH₂", "length_ang": 1.792, "bond_order": 0.51, "charge": -0.73, "hydrogen_bonds_accepted": 0, "angle_from_the_leaving_atom": 177}], "other_changing_bonds": [{"atoms": "O14–H39", "length_ang": 1.442, "bond_order": 0.23}, {"atoms": "O17–H39", "length_ang": 1.052, "bond_order": 0.6}]}, "the products' complex"], "barrier_at_25_C_kJ_per_mol": {"ωB97M-V": 97.9, "PBE0-D3(BJ)": 99.6, "r²SCAN-D4": 97.3, "LC-ωPBE-D3(BJ)": 94.1, "ωB97M-V in C-PCM": 103.8}}, "net_reaction": {"about": "That bond's reaction with the neutral reagent, between separate molecules in the continuum with no explicit water, each at 1 mol/L but for water, which is pure. Against eight measured equilibria, ωB97M-V's net reactions are 28 kJ/mol (109%) too favourable for the four in which HF replaces a borate's OH, and 6 (47%) off on average for the rest.", "smiles": "O + [SiH3]O[Si]([SiH3])(O[SiH3])O[SiH3] >> O[SiH3] + O[Si]([SiH3])(O[SiH3])O[SiH3]", "free_energy_at_25_C_kJ_per_mol": {"ωB97M-V": 8.2, "PBE0-D3(BJ)": 9.0, "r²SCAN-D4": 6.1, "LC-ωPBE-D3(BJ)": 11.7, "CCSD(T)": 10.2, "ωB97M-V in C-PCM": 8.4}, "energy_without_thermal_terms_by_ωB97M-V_kJ_per_mol": 21.7}, "other_saddles_or_held_points": {"about": "These are the structures' own B3LYP-D4 energies, with no thermal terms, above the reactants' complex. None is on the paths above.", "list": [{"between": ["the reactants' complex", "an adduct"], "is_a_saddle": true, "energy_kJ_per_mol": 30.3, "changing_bonds_ang": ["Si–O 2.16"]}, {"between": ["the products' complex", "an adduct"], "is_a_saddle": true, "energy_kJ_per_mol": 60.3, "changing_bonds_ang": ["Si–O 1.91", "O–H 1.29", "O–H 1.14"]}, {"between": ["the products' complex", "an adduct"], "is_a_saddle": true, "energy_kJ_per_mol": 66.8, "changing_bonds_ang": ["Si–O 1.91", "O–H 1.17", "O–H 1.24", "O–H 1.37", "O–H 1.09"]}, {"between": ["the reactants' complex", "an adduct"], "is_a_saddle": true, "energy_kJ_per_mol": 67.4, "changing_bonds_ang": ["Si–O 1.93", "O–H 1.44", "O–H 1.19", "O–H 1.23", "O–H 1.06"]}, {"between": ["the reactants' complex", "an adduct"], "is_a_saddle": true, "energy_kJ_per_mol": 68.3, "changing_bonds_ang": ["Si–O 2.38"]}, {"between": ["an adduct", "a side reaction's product"], "is_a_saddle": false, "energy_kJ_per_mol": 86.7, "changing_bonds_ang": ["Si–O 3.37"]}]}, "starts_in_the_search": 9261, "series": ["Si(OSiH₃)₂R–OSiH₃, in which what changes is the group R on the centre", "Si(OSiH₃)₂(SiH₃)–OSiH₃ with each etchant"], "structures_ang": {"the separate cluster": ["Si -0.172 -2.527 1.183", "O -0.719 -0.987 0.946", "Si -0.663 0.333 -0.017", "Si -2.732 1.400 -0.045", "O -0.246 -0.140 -1.525", "Si 0.985 -0.308 -2.612", "O 0.492 1.341 0.549", "Si 1.853 1.470 1.474", "H -1.317 -3.462 1.093", "H 0.439 -2.609 2.529", "H 0.837 -2.865 0.150", "H -2.665 2.615 -0.897", "H -3.118 1.797 1.334", "H -3.767 0.484 -0.592", "H 2.266 0.104 -1.988", "H 0.702 0.543 -3.791", "H 1.062 -1.728 -3.026", "H 2.901 2.148 0.678", "H 2.318 0.120 1.874", "H 1.544 2.272 2.681"], "the reactants' complex": ["Si 3.378 1.746 0.711", "O 2.190 0.972 1.546", "Si 0.743 0.584 2.153", "Si 0.784 0.569 4.487", "O -0.364 1.659 1.561", "Si -1.748 2.444 2.076", "O 0.319 -0.895 1.575", "Si 1.084 -2.300 1.108", "O -0.317 -0.513 -5.071", "O 0.047 1.685 -3.392", "P -0.143 1.251 -1.985", "O 0.343 2.397 -1.006", "O -1.651 0.958 -1.677", "O 0.689 0.001 -1.545", "O -2.188 -0.792 0.093", "O -2.173 -3.011 -1.550", "O 0.112 -2.097 -2.860", "H 3.040 3.182 0.580", "H 3.521 1.133 -0.628", "H 4.640 1.594 1.470", "H 1.725 -0.487 4.939", "H -0.572 0.277 5.017", "H 1.238 1.887 5.000", "H -1.531 2.923 3.460", "H -2.892 1.509 2.033", "H -1.959 3.577 1.151", "H 0.130 -3.058 0.274", "H 1.436 -3.077 2.319", "H 2.310 -1.980 0.344", "H -1.213 -0.482 -5.439", "H -1.407 -0.860 0.674", "H 0.469 -0.878 -2.048", "H -2.207 -1.632 -0.424", "H -0.220 0.326 -4.563", "H -1.856 0.270 -0.933", "H 0.112 2.231 -0.061", "H -2.033 -3.870 -1.119", "H -2.982 -3.121 -2.074", "H -0.131 -1.667 -3.716", "H -0.723 -2.456 -2.481"], "saddle 1": ["Si 2.199 1.137 -3.604", "O 0.872 1.189 -2.625", "Si 0.374 0.919 -1.078", "Si -0.554 2.694 0.120", "O 0.566 -0.577 -0.452", "Si 0.410 -2.196 -0.668", "O -1.331 0.511 -1.761", "Si -1.774 0.622 -3.382", "O -2.016 -0.532 2.183", "O 1.417 -1.651 2.499", "P 1.625 -0.087 2.721", "O 2.245 0.050 4.207", "O 0.324 0.653 2.645", "O 2.749 0.337 1.812", "O -0.866 -2.853 3.274", "O 2.195 1.279 -0.452", "O -2.933 -0.468 -0.224", "H 3.109 2.267 -3.301", "H 2.919 -0.145 -3.423", "H 1.713 1.249 -4.997", "H 0.403 3.391 1.014", "H -1.734 2.250 0.901", "H -1.035 3.680 -0.889", "H 1.728 -2.843 -0.477", "H -0.068 -2.470 -2.046", "H -0.565 -2.744 0.299", "H -3.206 0.239 -3.403", "H -1.618 2.010 -3.862", "H -0.997 -0.321 -4.212", "H -1.157 -0.043 2.304", "H -3.731 0.085 -0.183", "H -0.983 -2.996 4.227", "H 1.591 -0.092 4.912", "H -1.806 -1.431 2.509", "H 2.517 2.195 -0.476", "H 0.568 -2.046 2.837", "H 2.429 0.894 0.487", "H -0.940 -3.733 2.871", "H -2.556 -0.498 0.725", "H -2.089 0.070 -1.033"], "the products' complex": ["Si 2.187 0.884 -0.379", "O 2.087 -0.421 0.616", "Si 1.517 -1.804 1.250", "Si 3.087 -2.664 2.747", "O 1.193 -2.897 0.090", "Si 0.936 -3.346 -1.475", "O -0.598 0.994 2.563", "Si 0.357 2.300 2.931", "O -1.410 3.243 -0.779", "O -3.358 -0.620 -1.284", "P -2.087 -0.395 -0.406", "O -2.137 0.861 0.410", "O -2.035 -1.704 0.447", "O -0.812 -0.449 -1.326", "O -0.785 1.663 -2.861", "O 0.068 -1.507 1.993", "O -3.370 0.846 -3.393", "H 3.474 1.564 -0.103", "H 1.073 1.818 -0.108", "H 2.150 0.449 -1.793", "H 2.597 -3.933 3.346", "H 3.336 -1.687 3.840", "H 4.371 -2.932 2.046", "H 1.663 -4.618 -1.701", "H 1.455 -2.312 -2.399", "H -0.510 -3.562 -1.703", "H 0.149 2.647 4.357", "H -0.004 3.451 2.068", "H 1.783 1.949 2.727", "H -1.265 -1.724 1.099", "H -0.662 3.599 -0.276", "H -0.895 2.383 -2.183", "H -1.186 1.020 1.756", "H -3.423 -0.025 -2.120", "H -1.684 2.435 -0.283", "H -0.027 1.901 -3.416", "H -0.706 0.345 -1.945", "H -0.099 -0.588 2.347", "H -2.461 1.228 -3.364", "H -3.971 1.605 -3.336"], "saddle 2": ["Si 1.682 0.358 -3.401", "O 0.399 0.519 -2.380", "Si -0.002 0.352 -0.783", "Si -0.919 2.178 0.355", "O 0.259 -1.098 -0.064", "Si 0.115 -2.725 -0.191", "O -1.726 -0.140 -1.336", "Si -2.241 -0.200 -2.930", "O -2.160 -1.229 2.635", "O 1.234 -1.944 2.949", "P 1.413 -0.348 3.061", "O 2.105 -0.112 4.498", "O 0.028 0.216 3.041", "O 2.432 0.144 2.074", "O 2.348 3.345 -0.828", "O 1.798 0.812 -0.309", "O -3.291 -0.871 0.352", "H 2.605 1.510 -3.272", "H 2.416 -0.899 -3.113", "H 1.138 0.313 -4.777", "H 0.043 2.900 1.225", "H -2.094 1.773 1.167", "H -1.407 3.139 -0.675", "H -0.866 -3.231 0.797", "H 1.435 -3.349 0.060", "H -0.340 -3.090 -1.556", "H -3.660 -0.623 -2.854", "H -2.160 1.133 -3.564", "H -1.477 -1.198 -3.710", "H -1.325 -0.699 2.770", "H -3.965 -0.183 0.481", "H 3.130 3.456 -1.392", "H 1.535 -0.344 5.250", "H -1.882 -2.157 2.683", "H 2.064 1.765 -0.464", "H 2.068 -2.429 2.832", "H 2.062 0.555 0.644", "H 2.527 3.886 -0.042", "H -2.825 -0.996 1.256", "H -2.498 -0.490 -0.491"], "intermediate 1": ["Si 2.160 1.170 -3.628", "O 0.854 1.198 -2.619", "Si 0.409 0.938 -1.056", "Si -0.585 2.691 0.120", "O 0.547 -0.569 -0.449", "Si 0.360 -2.185 -0.664", "O -1.357 0.524 -1.772", "Si -1.789 0.621 -3.401", "O -1.990 -0.523 2.251", "O 1.455 -1.669 2.488", "P 1.682 -0.107 2.693", "O 2.356 0.037 4.152", "O 0.389 0.647 2.645", "O 2.784 0.300 1.744", "O -0.812 -2.856 3.308", "O 2.179 1.278 -0.451", "O -2.981 -0.493 -0.181", "H 3.071 2.298 -3.321", "H 2.889 -0.113 -3.484", "H 1.643 1.305 -5.008", "H 0.355 3.415 1.011", "H -1.747 2.210 0.905", "H -1.094 3.657 -0.893", "H -0.594 -2.719 0.331", "H 1.674 -2.851 -0.511", "H -0.160 -2.448 -2.029", "H -3.219 0.237 -3.431", "H -1.623 2.007 -3.880", "H -0.997 -0.327 -4.210", "H -1.127 -0.040 2.344", "H -3.790 0.039 -0.122", "H -0.906 -3.027 4.259", "H 1.732 -0.105 4.884", "H -1.774 -1.419 2.580", "H 2.511 2.191 -0.481", "H 0.609 -2.057 2.844", "H 2.442 0.866 0.491", "H -0.904 -3.723 2.881", "H -2.594 -0.509 0.750", "H -2.060 0.111 -1.093"], "saddle 3": ["Si 2.276 0.744 -0.433", "O 0.737 0.290 -0.078", "Si -0.710 -0.225 -0.611", "Si -2.696 0.534 0.336", "O -0.714 -0.732 -2.163", "Si -1.182 -1.888 -3.241", "O -0.867 1.809 -1.541", "Si -1.005 2.089 -3.177", "O 1.488 -3.175 -0.257", "O 2.129 -1.853 2.137", "P 1.046 -1.196 3.140", "O 1.303 -1.917 4.551", "O 1.337 0.249 3.360", "O -0.295 -1.617 2.600", "O 0.211 3.474 0.108", "O -0.017 2.458 2.601", "O -0.665 -1.848 0.147", "H 3.101 -0.458 -0.696", "H 2.823 1.479 0.727", "H 2.291 1.611 -1.635", "H -2.501 1.841 1.006", "H -3.244 -0.432 1.324", "H -3.683 0.693 -0.763", "H -0.481 -3.161 -2.952", "H -2.647 -2.094 -3.148", "H -0.823 -1.406 -4.593", "H -2.209 1.383 -3.666", "H 0.192 1.613 -3.909", "H -1.153 3.551 -3.378", "H 1.414 -4.138 -0.169", "H 1.873 -2.860 0.589", "H 3.045 -1.569 2.296", "H 1.108 -2.870 4.554", "H -0.468 2.516 -0.927", "H 0.128 3.097 1.026", "H -0.211 4.345 0.144", "H 0.458 1.619 2.837", "H -0.951 2.275 2.779", "H -0.565 -1.784 1.193", "H 0.127 -2.443 -0.120"]}, "run_times": ["search by a learned potential (OrbMol-v2) plus a model of solvation (40 atoms): 1,258 s on 32 vCPUs (AMD EPYC).", "convergence of saddles, with the descents to their ends, by B3LYP-D4 in C-PCM water, in PySCF, 11 runs (40 atoms): 1,110 to 3,414 s each on 16 vCPUs (AMD EPYC).", "relaxation of the lowest candidates by B3LYP-D4 in C-PCM water, in PySCF, 4 runs (40 atoms): 242 to 1,367 s each on 16 vCPUs (AMD EPYC, Intel Xeon).", "vibrations by B3LYP-D4 in C-PCM water, in PySCF, 12 runs (40 atoms): 1,192 to 2,224 s each on 32 vCPUs (AMD EPYC, Intel Xeon).", "def2-TZVPD single points in PySCF, in four functionals in SMD water, and in ωB97M-V also in C-PCM and a vacuum, 13 runs (40 atoms): 833 to 2,485 s each on 16 vCPUs (AMD EPYC, Intel Xeon).", "search by a learned potential (OrbMol-v2) plus a model of solvation, 3 runs (17 to 20 atoms): 186 to 636 s each on 16 vCPUs (AMD EPYC, Intel Xeon).", "relaxation of the lowest candidates by B3LYP-D4 in C-PCM water, in PySCF, 3 runs (17 to 20 atoms): 182 to 324 s each on 8 vCPUs (AMD EPYC).", "vibrations by B3LYP-D4 in C-PCM water, in PySCF, 3 runs (17 to 20 atoms): 204 to 345 s each on 16 vCPUs (AMD EPYC).", "search by a learned potential (OrbMol-v2) plus a model of solvation, 2 runs (3 to 6 atoms): 10 to 18 s each on 4 vCPUs (AMD EPYC).", "relaxation of the lowest candidates by B3LYP-D4 in C-PCM water, in PySCF, 2 runs (3 to 6 atoms): 17 s each on 4 vCPUs (AMD EPYC).", "vibrations by B3LYP-D4 in C-PCM water, in PySCF, 2 runs (3 to 6 atoms): 7 to 21 s each on 4 vCPUs (AMD EPYC).", "def2-TZVPD single points in PySCF, in four functionals in SMD water, and in ωB97M-V also in C-PCM and a vacuum, 5 runs (3 to 20 atoms): 18 to 464 s each on 4 vCPUs (AMD EPYC, Intel Xeon)."]}